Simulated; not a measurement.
{"material": "amorphous Ge₃₄Sb₂₃Te₂₂Se₂₁", "family": "selector and phase-change alloys", "design": {"base": "Ge", "second": "Te", "second_percent": 22, "third": "Sb", "third_percent": 23, "fourth": "Se", "fourth_percent": 21}, "nominal_atomic_percent": {"Ge": 34.0, "Sb": 23.0, "Se": 21.0, "Te": 22.0}, "method": "A learned potential (a NEP) cooled 6 melts of about 100 atoms (starting temperature 1200 K) at 0.7 K/ps, under 0.3 GPa, and another, PET-MAD, annealed them. r²SCAN+rVV10 then relaxed each glass's atoms and volume at 0 K. The melts were cooled under a load, which was chosen to bring six trial glasses near their measured densities. So fast a quench leaves more disorder than a real glass has, and the composition may really crystallise or unmix. VASP then calculated the cells in r²SCAN+rVV10 at one k-point, without spin. A cell counts as relaxed if no force is over 0.15 eV/Å. A learned potential proposes how the ions follow a strain or a field, and directions in which it slides are pinned. That can leave one cell's modulus a fifth too high. The moduli are Voigt's averages, an upper bound. Neighbours are counted within 0.4 Å of the sum of their covalent radii but not across four-membered rings, and their means are over the atoms. The mean bond length averages each kind of bond's median. The formation energy is from the elements' crystals and molecules, whose runs had their own cutoff and k-meshes, with no correction. The electrons' responses are plain r²SCAN's. The spectrum is of independent electrons on a finer mesh, with the empty bands raised by HSE06's shift. Tauc's line is fitted where α is 100,000 to 400,000 per cm. The index is at 1550 nm, from that spectrum alone. The index leaves out the defects' absorption, below the Tauc gap or under 0.25 eV in r²SCAN. A nearly gapless cell's index can be a fifth from the others'.", "check_against_measurements": {"summary": "Against measurements on chalcogenide films and glasses, this method's mean error, and its root-mean-square error in a change, were: density 3% low and 4% (32 cases, and 1 with no value); Young's modulus 14% low and 20% (32 cases); index 7% high and 11% (18 cases); dielectric constant κ 4% high and 24% (8 cases, and 2 with no value); Tauc gap 22% low and 29% (27 cases). Over amorphous materials of all sorts, they were 1% high and 2% for 50 bond lengths, and 1% high and 13% for 53 coordination numbers. Between like materials the Tauc gap did no better than predicting no change. There were too few cases to judge dielectric constant κ. No formation energy or thermal conductivity was compared.", "properties": {"density": {"bar": "met", "least_change_taken_as_resolved": "10%"}, "Young's modulus": {"bar": "missed, with an error in a change of 20%, against a bar of 13% and 44% for predicting no change", "least_change_taken_as_resolved": "22%"}, "refractive index": {"bar": "missed, with an error in a change of 11%, against a bar of 3.5% and 22% for predicting no change", "least_change_taken_as_resolved": "13%"}, "mean bond length": {"bar": "missed, with an error in a change of 2.7% among films, against a bar of 2% and 22% for predicting no change", "least_change_taken_as_resolved": "4%"}, "mean coordination number": {"bar": "missed, with an error in a change of 13% (15% among films), against a bar of 10% and 69% for predicting no change", "least_change_taken_as_resolved": "17%"}}, "failed": {"Tauc gap, between like materials": "an error in a change of 29%, against a bar of 9% and 24% for predicting no change"}}, "remarks": ["Tauc's line is fitted to the cells' mean r²SCAN spectrum of independent electrons, raised by that much, where α is 100,000 to 400,000 cm⁻¹."], "caution": "Some of these results are doubtful; see the notes after them.", "density_g_per_cm3": {"mean": 5.434, "standard_error": 0.024, "cells": 6}, "youngs_modulus_gpa": {"mean": 29.578, "standard_error": 1.997, "cells": 6}, "refractive_index": {"mean": 4.619, "standard_error": 0.172, "cells": 4}, "static_dielectric_constant": {"mean": 27.882, "standard_error": 0.767, "cells": 2}, "tauc_gap_ev": {"mean": 0.354, "standard_error": 0.17, "cells": 4}, "mean_coordination": {"mean": 2.993, "standard_error": 0.027, "cells": 6}, "mean_bond_length_angstrom": {"mean": 2.657, "standard_error": 0.009, "cells": 6}, "formation_energy_ev_per_atom": {"mean": -0.004, "standard_error": 0.004, "cells": 6}, "reuss_lower_bound_on_youngs_modulus_gpa": 27.647, "neighbours": {"Ge": {"Ge": {"number": 0.833, "median_distance_angstrom": 2.525}, "Sb": {"number": 0.657, "median_distance_angstrom": 2.721}, "Se": {"number": 1.162, "median_distance_angstrom": 2.467}, "Te": {"number": 1.01, "median_distance_angstrom": 2.68}}, "Sb": {"Ge": {"number": 0.971, "median_distance_angstrom": 2.721}, "Sb": {"number": 1.101, "median_distance_angstrom": 2.927}, "Se": {"number": 0.442, "median_distance_angstrom": 2.658}, "Te": {"number": 0.717, "median_distance_angstrom": 2.887}}, "Se": {"Ge": {"number": 1.881, "median_distance_angstrom": 2.467}, "Sb": {"number": 0.484, "median_distance_angstrom": 2.658}}, "Te": {"Ge": {"number": 1.561, "median_distance_angstrom": 2.68}, "Sb": {"number": 0.75, "median_distance_angstrom": 2.887}}}, "spectrum": {"note": "Near and below the gap it includes the defect states that so fast a quench leaves.", "photon_energy_ev": [0.4, 0.9, 1.4, 1.9, 2.4, 2.9, 3.4], "epsilon_2": [15.221, 10.289, 11.329, 14.538, 16.084, 16.39, 15.545]}, "notes_on_the_results": {"remarks": ["Cell 1 gave no response to a field. Its ε∞ was very uneven or far too large, as a level in the gap can make it, and is left out.", "Cell 3 gave no response to a field. The electrons didn't reach self-consistency.", "Cell 2's response to a field is kept, but is doubtful. Its gap in r²SCAN is under 0.25 eV on the spectrum's finer mesh, and defect levels often inflate such a cell's ε∞, which here is 16.8.", "Where a cell's gap on that mesh is over 0.25 eV, ε∞ is 16.2.", "HSE06's highest filled and lowest empty levels at Γ, which may be a defect's, lie 0.71, 0.75, 0.51, 0.62 eV apart in the cells. It puts the six levels on each side of the gap 0.27 eV further apart, on average, than r²SCAN does.", "The cells' own indices are 5.082, 4.453, 4.666, 4.310, and those cells' mean density is 5.416 g/cm³.", "These cells' mean spectrum absorbs at the index's wavelength (α is about 90,000 cm⁻¹), so that figure is the real part."]}, "run_times": ["melt and quench on a learned NEP in LAMMPS, and an anneal on PET-MAD-S 1.6, 6 runs (96 to 104 atoms): 788 to 988 s each on 4 vCPUs (AMD EPYC, Intel Xeon).", "r²SCAN+rVV10 relaxation in VASP, 6 runs (96 to 104 atoms): 399 to 1,199 s each on 16 vCPUs (AMD EPYC, Intel Xeon).", "r²SCAN response to a field in VASP, 3 runs (96 to 104 atoms): 2,030 to 2,713 s each on 16 vCPUs (AMD EPYC, Intel Xeon).", "r²SCAN+rVV10 force constants in VASP, 3 runs (96 to 104 atoms): 358 to 571 s each on 16 vCPUs (AMD EPYC, Intel Xeon).", "r²SCAN+rVV10 elastic constants in VASP, 6 runs (96 to 104 atoms): 617 to 1,210 s each on 16 vCPUs (AMD EPYC, Intel Xeon).", "HSE06 levels in VASP, 4 runs (96 to 104 atoms): 166 to 254 s each on 16 vCPUs (AMD EPYC, Intel Xeon).", "r²SCAN optical spectrum in VASP, 4 runs (96 to 104 atoms): 317 to 740 s each on 16 vCPUs (AMD EPYC, Intel Xeon).", "r²SCAN response to a field in VASP, with no result: 3,536 s on 16 vCPUs (Intel Xeon)."]}